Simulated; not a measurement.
{"series": "Loss of an alkene from NEtMe in Al(NEtMe)Z2, in the gas", "what_changes": "the ligand Z, which stays", "about": "These values are gathered from the members' own records, and the series may have further members that aren't given here. A pair of members is compared in the methods that have both. The methods disagree on it if two put it in opposite orders, each by more than any stated margin, and it's otherwise too close to tell if one is within that margin. Signs are counted likewise. A percentage is null where the mean size is within the margin. Agreement between methods doesn't show that they're right.", "quantities": [{"quantity": "the reaction's enthalpy at 298 K, in kJ/mol", "methods_and_checks": ["Single points, in Gaussian bases, on PBE0-D3(BJ) structures, with shared vibrational and spin–orbit terms. CCSD(T) is in a triple-zeta basis, with MP2's correction to quadruple zeta. A member may never have been made. The check that follows covers only the members that are marked as within it. On 16 measured enthalpies of reductive elimination (of H2, CH4, SiH4 or a halogen, mostly from groups 13 and 14), ωB97M-V is off by a mean of 11 kJ/mol (3.7%), and passes the marks that were set beforehand."], "members": [{"member": "AlH2(NEtMe) (Z = H)", "ωB97M-V": 75.3, "PBE0-D3(BJ)": 89.5, "r²SCAN-D4": 80.8, "ωB97M(2)": 78.0, "CCSD(T)": 72.6}, {"member": "AlMe2(NEtMe) (Z = Me)", "ωB97M-V": 75.3, "PBE0-D3(BJ)": 89.1, "r²SCAN-D4": 80.4, "ωB97M(2)": 77.6, "CCSD(T)": 72.3}, {"member": "AlCl2(NEtMe) (Z = Cl)", "ωB97M-V": 76.1, "PBE0-D3(BJ)": 90.3, "r²SCAN-D4": 80.9, "ωB97M(2)": 78.9, "CCSD(T)": 73.3}, {"member": "Al(NEtMe)3 (Z = NEtMe, ethylmethylamido)", "ωB97M-V": 76.3, "PBE0-D3(BJ)": 89.9, "r²SCAN-D4": 81.2, "ωB97M(2)": 78.3, "CCSD(T)": 72.8}], "agreement": {"margin": 4.0, "all methods": {"on_each_member's_sign": {"agree": 4, "disagree": 0}, "on_each_pair's_order": {"agree": 0, "disagree": 0, "too_close_to_tell": 6}}, "PBE0-D3(BJ) against ωB97M-V": {"on_each_member's_sign": {"agree": 4, "disagree": 0}, "on_each_pair's_order": {"agree": 0, "disagree": 0, "too_close_to_tell": 6}, "mean_difference": 14.0, "mean_absolute_difference_as_percent_of_the_mean_size": 18.4, "mean_absolute_difference_in_changes_between_members_as_percent_of_their_mean_size": null}, "r²SCAN-D4 against ωB97M-V": {"on_each_member's_sign": {"agree": 4, "disagree": 0}, "on_each_pair's_order": {"agree": 0, "disagree": 0, "too_close_to_tell": 6}, "mean_difference": 5.08, "mean_absolute_difference_as_percent_of_the_mean_size": 6.7, "mean_absolute_difference_in_changes_between_members_as_percent_of_their_mean_size": null}, "ωB97M(2) against ωB97M-V": {"on_each_member's_sign": {"agree": 4, "disagree": 0}, "on_each_pair's_order": {"agree": 0, "disagree": 0, "too_close_to_tell": 6}, "mean_difference": 2.45, "mean_absolute_difference_as_percent_of_the_mean_size": 3.2, "mean_absolute_difference_in_changes_between_members_as_percent_of_their_mean_size": null}, "CCSD(T) against ωB97M-V": {"on_each_member's_sign": {"agree": 4, "disagree": 0}, "on_each_pair's_order": {"agree": 0, "disagree": 0, "too_close_to_tell": 6}, "mean_difference": -3.0, "mean_absolute_difference_as_percent_of_the_mean_size": 4.0, "mean_absolute_difference_in_changes_between_members_as_percent_of_their_mean_size": null}}}, {"quantity": "the saddle point's enthalpy over the separate reactants at 298 K, in kJ/mol", "methods_and_checks": ["Single points, in Gaussian bases, on PBE0-D3(BJ) structures, with shared vibrational and spin–orbit terms. CCSD(T) is in a triple-zeta basis, with MP2's correction to quadruple zeta. A member may never have been made. The check that follows covers only the members that are marked as within it. A check on 9 measured activation energies (of β-hydride elimination from alkyls of B, Al and Ga, and of the decay of SiH4, Si2H6 and GeH4) missed its marks, as only 5 gave a saddle in PBE0. With ωB97M-V added for such saddles, 9 of the same cases give one, and ωB97M-V is off by a mean of 10 kJ/mol (6.3%), and most on Si2H6, whose saddle lies under its products. Its changes between like molecules are 83% off, and too few are clear for a verdict."], "members": [{"member": "AlH2(NEtMe) (Z = H)", "ωB97M-V": 313.0, "PBE0-D3(BJ)": 305.3, "r²SCAN-D4": 300.2, "ωB97M(2)": 314.9, "CCSD(T)": 312.8}, {"member": "AlMe2(NEtMe) (Z = Me)", "note": "PBE0-D3(BJ) gave no saddle here that could be followed down to both sides, so for this barrier the structures and vibrations of the saddle and the reactants are ωB97M-V's.", "ωB97M-V": 293.9, "PBE0-D3(BJ)": 288.0, "r²SCAN-D4": 285.1, "ωB97M(2)": 297.1, "CCSD(T)": 296.2}, {"member": "AlCl2(NEtMe) (Z = Cl)", "ωB97M-V": 312.1, "PBE0-D3(BJ)": 298.9, "r²SCAN-D4": 292.5, "ωB97M(2)": 315.1, "CCSD(T)": 313.7}, {"member": "Al(NEtMe)3 (Z = NEtMe, ethylmethylamido)", "ωB97M-V": 282.9, "PBE0-D3(BJ)": 276.3, "r²SCAN-D4": 271.8, "ωB97M(2)": 283.8, "CCSD(T)": 282.8}], "agreement": {"margin": 4.0, "all methods": {"on_each_member's_sign": {"agree": 4, "disagree": 0}, "on_each_pair's_order": {"agree": 5, "disagree": 0, "too_close_to_tell": 1}}, "PBE0-D3(BJ) against ωB97M-V": {"on_each_member's_sign": {"agree": 4, "disagree": 0}, "on_each_pair's_order": {"agree": 5, "disagree": 0, "too_close_to_tell": 1}, "mean_difference": -8.35, "mean_absolute_difference_as_percent_of_the_mean_size": 2.8, "mean_absolute_difference_in_changes_between_members_as_percent_of_their_mean_size": 21.2}, "r²SCAN-D4 against ωB97M-V": {"on_each_member's_sign": {"agree": 4, "disagree": 0}, "on_each_pair's_order": {"agree": 5, "disagree": 0, "too_close_to_tell": 1}, "mean_difference": -13.1, "mean_absolute_difference_as_percent_of_the_mean_size": 4.4, "mean_absolute_difference_in_changes_between_members_as_percent_of_their_mean_size": 31.4}, "ωB97M(2) against ωB97M-V": {"on_each_member's_sign": {"agree": 4, "disagree": 0}, "on_each_pair's_order": {"agree": 5, "disagree": 0, "too_close_to_tell": 1}, "mean_difference": 2.25, "mean_absolute_difference_as_percent_of_the_mean_size": 0.7, "mean_absolute_difference_in_changes_between_members_as_percent_of_their_mean_size": 7.4}, "CCSD(T) against ωB97M-V": {"on_each_member's_sign": {"agree": 4, "disagree": 0}, "on_each_pair's_order": {"agree": 5, "disagree": 0, "too_close_to_tell": 1}, "mean_difference": 0.9, "mean_absolute_difference_as_percent_of_the_mean_size": 0.3, "mean_absolute_difference_in_changes_between_members_as_percent_of_their_mean_size": 8.5}}}]}